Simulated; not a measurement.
{"material": "amorphous SiO₂/largely crystalline HfO₂ with an oxide layer of Mo", "family": "dipole layers between amorphous silica and largely crystalline hafnia", "design": {"dopant": "Mo", "codopant": null, "share": 50}, "added_cations_1e14_per_cm2": {"Mo": 7.26}, "method": "Learned potentials made this structure. NEP89 quenched the two films, and PET-MAD relaxed them, and then, with every mass set to 25 u, melted the middle of the stack at 5000 K, held it at 3200 K for 4.5 ps, cooled it to 1400 K in 9 ps and then to 100 K, and relaxed it. r²SCAN at 500 eV (PAW, Γ point, dipole correction) then relaxed it for up to 12 steps, towards 0.12 eV/Å. Atoms tagged 0 stayed where the potentials put them, and those tagged 2 moved as one body. The undoped stacks' and crystalline oxides' values were calculated beforehand in the DFT code, with the same PAW files. A threshold shift is the vacuum step of a blank, which is the same stack with a layer of HfO₂, less this stack's.", "check_against_measurements": "This method missed its check: for six elements, differences between mean shifts were 0.32 V off, where 0.25 was allowed and predicting no change gives 0.44. That supports a large change's direction, and not its size. The other quantities are unchecked. No measured shift was compared for Mo.", "limits": "There is no silicon channel, gate metal or fixed charge, and the layer was put at the interface by hand. The potentials have no explicit long-range electrostatics. PET-MAD's energies favour large dipoles more than r²SCAN's do, so it probably exaggerates differences between layers. The slab's free faces can set its gap. The melt's height is fixed by an assumed volume for each oxide, which the added thickness mostly repeats.", "note": "This is one small glass. Its step scatters from glass to glass by 0.6 to 1.2 V, depending on the layer, so only the mean of many is a prediction. A state's shares are as the DFT code divides it among the atoms, and another division would give other shares.", "zero_of_the_shifts": "The blank only adds HfO₂ to HfO₂, which should shift nothing, yet its vacuum step lies 0.26 ± 0.05 V from that of the stack with no layer, for an unknown cause. So the zero of these shifts is unsure by about that much, and those from the blank were mostly more negative than the measured ones. This layer's mean shift is negative from the blank and positive from the stack with no layer, so the calculation doesn't show which way it moves a threshold.", "threshold_shift_of_all_cells_V": {"mean": -0.252, "standard_error": 0.083, "cells": 124, "mean_from_the_stack_with_no_layer": 0.008}, "r2SCAN": {"vacuum_step_hafnia_less_silica_eV": -1.119, "slab_gap_eV": 1.9, "highest_filled_state_shares": {"O": 0.94, "Si": 0.0, "Hf": 0.06, "Mo": 0.01}, "lowest_empty_state_shares": {"O": 0.36, "Si": 0.0, "Hf": 0.03, "Mo": 0.61}, "threshold_shift_V": -0.671, "largest_force_left_eV_per_angstrom": 0.109, "dopants": {"Mo": {"effective_coordination_number": 3.97, "oxygen_bond_angstrom": 1.791, "share_of_its_oxygens_on_Si": 0.15, "share_of_its_oxygens_on_Hf": 0.52}}, "Si_O_Si_bridges": 45, "oxygens_on_one_Si": 6, "O_O_bonds": 0}, "structure_from_the_learned_potentials": {"cell_angstrom": [10.5, 10.5, 31.0], "elements": "O O Si O Si O Si O O O O Si O Si O O Si O O O O O O Si O O O O Si O O O Si Si Si O O Si O O Si O Si O O Si Si O O Si O Si Si O Si Si O O O O O O O O O O O Si O O Si Si Hf O O Hf O Hf Hf O O O O O O Hf O Hf O O O O O Hf Hf O Hf Hf O O Hf Hf O O Hf Hf Hf O O Hf O Hf O O O O O O Hf Hf O O O Hf O Hf O O O O O O O O O O O O Hf O O O Hf Hf O O Mo O Mo O Mo O O Mo O O O O O O O O O O Mo O Mo O O O O O Mo Mo O O", "tags": "11100011000100101010111111001111011110100100110001010000101110011011010122222211221222221121222212211121121121211122221212121121112111112112112111111111111111111111111111111111", "positions_angstrom": [[8.063, 3.45, 10.409], [3.471, 5.444, 9.914], [0.401, 6.255, 10.911], [10.055, 2.446, 9.059], [4.059, 4.326, 6.109], [10.076, 6.903, 7.901], [3.21, 6.409, 11.185], [7.597, 1.061, 12.533], [9.13, 8.247, 6.022], [6.52, 6.773, 7.864], [8.006, 0.011, 5.954], [4.365, 9.097, 10.692], [5.602, 4.932, 6.043], [1.937, 6.441, 5.801], [0.958, 7.358, 9.848], [5.473, 0.71, 6.692], [6.075, 5.913, 11.934], [7.048, 4.171, 8.096], [4.859, 9.394, 12.188], [9.766, 10.467, 7.807], [8.796, 0.448, 10.253], [5.52, 8.293, 9.889], [3.93, 0.044, 10.071], [2.906, 1.227, 9.569], [5.26, 3.41, 9.601], [9.664, 6.861, 11.759], [3.003, 5.303, 5.263], [2.064, 6.485, 7.427], [8.752, 0.172, 11.831], [5.964, 2.627, 13.969], [2.9, 2.853, 9.845], [4.494, 6.18, 12.163], [3.913, 1.186, 6.536], [8.315, 7.713, 11.476], [6.745, 4.069, 9.668], [3.018, 9.759, 14.121], [1.75, 5.984, 11.787], [9.46, 9.825, 6.317], [6.458, 5.481, 10.42], [7.665, 1.368, 8.149], [1.809, 9.397, 6.059], [8.086, 7.77, 9.864], [6.841, 5.403, 7.041], [6.835, 9.361, 8.068], [8.425, 9.152, 12.143], [9.706, 3.453, 10.295], [6.793, 7.977, 8.923], [0.389, 10.054, 5.533], [3.007, 0.001, 5.826], [4.582, 9.532, 13.762], [3.948, 2.685, 5.817], [3.794, 4.05, 9.177], [1.074, 7.456, 8.262], [0.328, 6.162, 5.496], [9.141, 1.09, 8.823], [9.542, 6.713, 6.374], [6.827, 3.715, 16.21], [3.537, 4.511, 7.59], [10.471, 2.771, 11.555], [5.597, 0.18, 14.241], [10.326, 4.934, 10.145], [3.166, 1.264, 7.981], [1.465, 8.93, 7.622], [6.999, 7.188, 12.246], [3.189, 7.99, 10.794], [2.218, 7.992, 5.297], [10.3, 0.316, 12.299], [6.776, 1.228, 13.933], [8.254, 5.712, 6.261], [1.497, 0.842, 10.307], [6.946, 0.243, 7.198], [0.838, 1.402, 11.688], [9.855, 8.813, 25.299], [2.851, 2.315, 23.731], [8.1, 4.719, 25.726], [8.103, 0.905, 24.211], [9.849, 2.318, 23.728], [4.602, 0.905, 24.214], [6.16, 2.228, 21.606], [9.655, 1.627, 19.856], [2.851, 7.563, 23.714], [1.103, 9.957, 25.731], [4.33, 3.333, 21.341], [8.106, 9.962, 25.732], [9.853, 5.036, 23.912], [6.353, 8.814, 25.303], [6.351, 10.29, 23.922], [1.104, 6.151, 24.194], [4.669, 2.196, 17.384], [4.395, 6.4, 22.048], [4.599, 9.961, 25.737], [8.804, 9.536, 17.878], [9.858, 7.564, 23.712], [2.853, 3.569, 25.312], [6.352, 3.572, 25.307], [8.1, 2.276, 25.683], [10.216, 7.796, 21.657], [9.851, 3.57, 25.31], [9.854, 10.29, 23.916], [4.7, 9.007, 21.949], [2.818, 1.822, 21.411], [6.539, 2.755, 17.979], [4.604, 2.274, 25.688], [2.947, 4.93, 19.57], [1.088, 5.016, 20.385], [1.103, 0.904, 24.21], [10.028, 2.419, 21.63], [6.536, 1.567, 19.712], [1.102, 7.515, 25.67], [7.998, 5.344, 20.225], [1.103, 4.713, 25.728], [3.012, 8.156, 21.75], [1.2, 8.941, 21.989], [8.308, 6.872, 18.654], [6.353, 5.037, 23.906], [8.105, 7.521, 25.665], [6.348, 2.316, 23.727], [2.854, 5.034, 23.914], [8.21, 0.271, 19.603], [8.103, 6.154, 24.192], [4.605, 1.051, 22.126], [4.604, 4.718, 25.728], [1.426, 3.414, 21.467], [2.852, 8.812, 25.302], [9.586, 4.372, 21.048], [6.318, 7.966, 21.566], [1.098, 2.27, 25.684], [3.739, 9.992, 17.75], [6.669, 4.167, 21.1], [1.026, 1.1, 22.123], [6.355, 7.567, 23.713], [0.059, 6.805, 19.818], [0.033, 1.245, 14.785], [3.198, 7.734, 19.733], [2.526, 3.936, 16.97], [9.563, 9.063, 20.145], [4.606, 7.52, 25.665], [8.105, 1.431, 21.997], [4.757, 5.112, 20.536], [2.852, 10.288, 23.918], [4.503, 4.761, 15.013], [1.17, 6.308, 22.021], [4.603, 6.153, 24.193], [9.227, 0.273, 16.14], [2.764, 10.331, 20.345], [5.167, 8.214, 14.54], [9.637, 7.985, 18.539], [2.679, 2.231, 19.335], [6.086, 4.335, 14.71], [5.22, 4.244, 18.665], [9.759, 2.946, 17.843], [8.112, 1.434, 17.663], [0.748, 9.611, 15.529], [1.707, 0.682, 14.524], [6.608, 4.798, 12.953], [10.34, 7.224, 16.975], [0.06, 1.413, 17.328], [2.6, 1.576, 15.597], [6.221, 6.535, 20.141], [8.132, 3.9, 18.707], [8.226, 6.752, 21.868], [1.405, 6.948, 14.57], [9.57, 3.699, 16.356], [1.984, 1.514, 12.848], [1.317, 7.865, 15.97], [7.146, 9.472, 20.693], [3.503, 3.344, 18.192], [1.009, 9.088, 18.278], [2.8, 7.676, 16.8], [6.231, 8.033, 17.139], [8.139, 8.93, 15.353], [7.846, 1.149, 15.109], [2.703, 9.292, 18.883], [6.7, 7.873, 15.538], [6.989, 6.143, 15.184], [0.398, 4.018, 18.708]]}, "structure_after_r2SCAN": {"cell_angstrom": [10.5, 10.5, 31.0], "elements": "O O Si O Si O Si O O O O Si O Si O O Si O O O O O O Si O O O O Si O O O Si Si Si O O Si O O Si O Si O O Si Si O O Si O Si Si O Si Si O O O O O O O O O O O Si O O Si Si Hf O O Hf O Hf Hf O O O O O O Hf O Hf O O O O O Hf Hf O Hf Hf O O Hf Hf O O Hf Hf Hf O O Hf O Hf O O O O O O Hf Hf O O O Hf O Hf O O O O O O O O O O O O Hf O O O Hf Hf O O Mo O Mo O Mo O O Mo O O O O O O O O O O Mo O Mo O O O O O Mo Mo O O", "tags": "11100011000100101010111111001111011110100100110001010000101110011011010122222211221222221121222212211121121121211122221212121121112111112112112111111111111111111111111111111111", "positions_angstrom": [[8.114, 3.436, 10.418], [3.538, 5.48, 9.926], [0.472, 6.244, 10.928], [10.055, 2.446, 9.059], [4.059, 4.326, 6.109], [10.076, 6.903, 7.901], [3.289, 6.422, 11.23], [7.918, 1.124, 12.724], [9.13, 8.247, 6.022], [6.52, 6.773, 7.864], [8.006, 0.011, 5.954], [4.449, 9.121, 10.764], [5.602, 4.932, 6.043], [1.937, 6.441, 5.801], [1.024, 7.333, 9.845], [5.473, 0.71, 6.692], [6.149, 5.86, 12.034], [7.048, 4.171, 8.096], [5.06, 9.406, 12.229], [9.766, 10.467, 7.807], [8.833, 0.484, 10.287], [5.528, 8.283, 9.894], [4.012, 0.072, 10.126], [2.974, 1.236, 9.581], [5.289, 3.414, 9.602], [9.728, 6.886, 11.738], [3.003, 5.303, 5.263], [2.064, 6.485, 7.427], [8.883, 0.164, 11.865], [6.459, 2.669, 14.335], [2.945, 2.865, 9.849], [4.561, 6.153, 12.21], [3.913, 1.186, 6.536], [8.358, 7.709, 11.467], [6.786, 4.055, 9.686], [3.385, 9.73, 14.242], [1.819, 5.986, 11.806], [9.46, 9.825, 6.317], [6.508, 5.424, 10.507], [7.665, 1.368, 8.149], [1.809, 9.397, 6.059], [8.092, 7.762, 9.859], [6.841, 5.403, 7.041], [6.835, 9.361, 8.068], [8.445, 9.16, 12.126], [9.763, 3.415, 10.335], [6.793, 7.977, 8.923], [0.389, 10.054, 5.533], [3.007, 0.001, 5.826], [4.952, 9.545, 13.83], [3.948, 2.685, 5.817], [3.828, 4.076, 9.187], [1.074, 7.456, 8.262], [0.328, 6.162, 5.496], [9.141, 1.09, 8.823], [9.542, 6.713, 6.374], [7.405, 3.778, 16.482], [3.537, 4.511, 7.59], [10.545, 2.693, 11.573], [5.888, 0.264, 14.267], [10.402, 4.893, 10.212], [3.166, 1.264, 7.981], [1.465, 8.93, 7.622], [7.087, 7.146, 12.273], [3.257, 8.028, 10.928], [2.218, 7.992, 5.297], [10.444, 0.217, 12.295], [7.166, 1.232, 14.168], [8.254, 5.712, 6.261], [1.569, 0.829, 10.303], [6.946, 0.243, 7.198], [0.951, 1.341, 11.717], [10.584, 8.657, 25.616], [3.581, 2.16, 24.047], [8.83, 4.564, 26.043], [8.833, 0.75, 24.528], [10.579, 2.162, 24.044], [5.332, 0.75, 24.531], [6.888, 2.083, 21.901], [10.335, 1.491, 20.128], [3.581, 7.408, 24.031], [1.832, 9.802, 26.048], [5.054, 3.169, 21.619], [8.836, 9.806, 26.049], [10.583, 4.88, 24.228], [7.083, 8.659, 25.62], [7.081, 10.134, 24.239], [1.834, 5.995, 24.511], [5.338, 2.062, 17.687], [5.098, 6.221, 22.366], [5.329, 9.805, 26.054], [9.472, 9.408, 18.14], [10.588, 7.408, 24.028], [3.583, 3.413, 25.629], [7.082, 3.416, 25.624], [8.83, 2.12, 26.0], [10.93, 7.655, 21.951], [10.581, 3.414, 25.626], [10.584, 10.134, 24.232], [5.407, 8.823, 22.25], [3.541, 1.673, 21.734], [7.206, 2.68, 18.198], [5.334, 2.118, 26.004], [3.649, 4.775, 19.888], [1.777, 4.862, 20.686], [1.832, 0.749, 24.526], [10.739, 2.253, 21.929], [7.256, 1.471, 19.988], [1.832, 7.359, 25.987], [8.714, 5.2, 20.52], [1.833, 4.558, 26.044], [3.725, 7.953, 22.075], [1.929, 8.781, 22.273], [9.023, 6.756, 18.981], [7.082, 4.881, 24.223], [8.835, 7.366, 25.982], [7.078, 2.161, 24.044], [3.584, 4.878, 24.23], [8.884, 0.148, 19.872], [8.833, 5.999, 24.509], [5.339, 0.904, 22.438], [5.334, 4.562, 26.045], [2.13, 3.262, 21.756], [3.582, 8.656, 25.619], [10.291, 4.217, 21.359], [7.052, 7.822, 21.874], [1.828, 2.115, 26.001], [4.47, 9.727, 18.057], [7.382, 4.034, 21.415], [1.744, 0.955, 22.434], [7.084, 7.411, 24.03], [0.767, 6.674, 20.102], [0.367, 1.156, 14.907], [3.858, 7.6, 20.02], [3.179, 3.749, 17.305], [10.276, 8.943, 20.428], [5.336, 7.365, 25.982], [8.829, 1.27, 22.308], [5.475, 4.962, 20.844], [3.582, 10.133, 24.235], [5.046, 4.836, 15.471], [1.889, 6.166, 22.32], [5.333, 5.997, 24.509], [9.713, 0.202, 16.356], [3.484, 10.242, 20.651], [5.679, 8.286, 14.608], [10.347, 7.879, 18.824], [3.344, 2.086, 19.649], [6.579, 4.398, 14.996], [5.909, 4.106, 18.97], [10.431, 2.816, 18.125], [8.748, 1.325, 17.903], [1.211, 9.602, 15.719], [2.057, 0.644, 14.574], [6.645, 4.802, 13.118], [10.965, 7.141, 17.213], [0.658, 1.277, 17.52], [2.974, 1.644, 15.522], [6.932, 6.394, 20.454], [8.812, 3.766, 18.999], [8.952, 6.62, 22.173], [1.654, 6.973, 14.577], [10.209, 3.603, 16.66], [2.138, 1.415, 12.841], [1.783, 7.822, 16.022], [7.848, 9.333, 20.98], [4.176, 3.203, 18.531], [1.725, 8.916, 18.546], [3.36, 7.578, 16.582], [6.697, 7.88, 17.238], [8.629, 8.882, 15.553], [8.2, 0.986, 15.36], [3.384, 9.174, 19.22], [7.178, 7.849, 15.637], [7.57, 6.144, 15.216], [1.079, 3.87, 19.008]]}, "run_times": ["melt and quench of 2 cells with the learned potential PET-MAD, 64 runs (176 atoms): 2,245 to 7,920 s each on 4 vCPUs (AMD EPYC, Intel Xeon).", "r²SCAN relaxation, 128 runs (176 atoms): 134 to 1,519 s each on 16 vCPUs (AMD EPYC, Intel Xeon).", "HSE06 single point, 4 runs (176 atoms): 613 to 1,022 s each on 16 vCPUs (AMD EPYC, Intel Xeon)."]}